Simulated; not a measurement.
{"formula": "Sc5Sb", "space_group": "Cmmm", "property": "orbital make-up of the electronic states", "method": {"name": "r²SCAN, with Löwdin's projections of the states", "program": "our DFT code", "known_error": "In our tests on 61 crystals, our DFT code and VASP agreed within 0.05 eV on a centre and 1 point on a share nine times in ten, but another choice of orbitals often changes a share by 10 to 60% of itself, and typically moves a centre by 0.1 eV, or by 0.3 for an early metal's d and 0.7 for a metal's p."}, "notes": ["Our DFT code projects the states on free atoms' orbitals, made orthogonal by Löwdin's method, and our own script averages over energy, so counts and shares are approximate.", "A shell's centre is the mean energy of the middle 80% of its filled states, over all its element's atoms, and its marks are the means around their 10% and 90% points. Its count includes its share of the bonds, so a formally empty shell has one too.", "Energies are from the Fermi level, and states are counted down to −17 eV. A shell may have gaps between its marks, so its centre is a mean and needn't be a level. Weight in a distant band can pull a mark far out, and the centre too.", "Densities of states are of both spins, and are converged to about 5%, except beside narrow peaks and in dips. Those at the Fermi level are averaged over about 0.1 eV, so beside a steep edge they take in its tail.", "The rest of the states lies in shells that aren't named, such as most elements' outer s, or in no orbital, as between the atoms. Most metals' empty p shells aren't projected on, so their neighbours' counts and shares take in part of that weight.", "The d shell of Sc is wide enough to take in part of the neighbours' states, so its weight in the filled states and at the Fermi level can be too high.", "These states are calculated without spin–orbit coupling, which would split Sb 5p.", "The remaining notes are on the crystal's structure and ground state.", "r²SCAN can give a metal moments that are too large, or that the real one lacks, and can choose the wrong order."], "caution": "The crystal's structure or ground state is in some doubt; see the notes after the results.", "structure": {"cell": {"a": 4.443, "b": 14.408, "c": 4.407}, "sites": [["Sc", "2a", 0, 0, 0], ["Sc", "4i", 0, 0.3334, 0], ["Sc", "4j", 0, 0.1637, 0.5], ["Sb", "2c", 0.5, 0, 0.5]], "relaxed_in": "r²SCAN", "starting_structure": "a calculated one from the Alexandria database"}, "values": {"filled_shells": {"Sc 3d": {"electrons_per_atom": 1.9, "centre_eV": -1.13, "lower_mark_eV": -3.3, "upper_mark_eV": -0.2}, "Sb 5s": {"electrons_per_atom": 1.6, "centre_eV": -10.25, "lower_mark_eV": -10.6, "upper_mark_eV": -8.5}, "Sb 5p": {"electrons_per_atom": 4.0, "centre_eV": -3.62, "lower_mark_eV": -4.9, "upper_mark_eV": -2.0}}, "states_at_the_fermi_level_per_eV_per_atom": 0.94, "mean_states_per_eV_per_atom_in_ranges_from_the_fermi_level": {"−1.5 to 0 eV": 0.93, "−0.3 to 0 eV": 0.86, "0 to 0.3 eV": 1.15, "0 to 1.5 eV": 1.26}, "shares_at_the_fermi_level_percent": {"Sc 3d": 87, "Sb 5p": 2, "the rest": 11}, "states_at_the_fermi_level_per_eV_per_atom_of_its_element": {"Sc 3d": 0.98, "Sb 5s": 0.006, "Sb 5p": 0.1}}, "ground_state": {"method": "r²SCAN", "program": "our DFT code", "energy_above_hull_meV_per_atom": 94, "magnetic_order": "ferromagnetic", "kind_of_order_is_decided_in_this_method": false}, "notes_on_the_results": {"notes": ["Within 1.5 eV of the Fermi level the density of states, per eV and atom and averaged over about 0.1 eV, is highest (1.69) at +0.60 eV. Within 1.5 eV of the Fermi level it is lowest (0.73) at −0.95 eV.", "The remaining notes are on the crystal's structure and ground state.", "The magnetic order is undecided, since the lowest states are too close to rank with confidence."]}, "run_times": {"this_property": ["Our DFT code, r²SCAN single point with density of states (6 atoms, 648 k-points, 3,840-point k-mesh for the density of states, spin-polarised): 52 s on 16 vCPUs (AMD EPYC)."]}}